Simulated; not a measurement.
{"formula": "VSe", "space_group": "P6_3/mmc", "property": "magnetic ground state among collinear orders", "method": {"name": "r²SCAN", "program": "dft", "known_error": "On insulators without a U in our tests, it told rightly whether a magnet has a net moment or is an antiferromagnet in 124 of 135, missed measured ordered moments by 0.4 μB on average, and gave an order to 9 of 22 that really have none."}, "notes": ["The moments are spins alone, and a site's is that within a sphere whose radius is about 0.4 of its atom's shortest bond."], "caution": "Some of these results are doubtful; see the notes after them.", "structure": {"cell": {"a": 3.75, "c": 6.048}, "sites": [["V", "2a", 0, 0, 0], ["Se", "2c", "1/3", "2/3", 0.25]], "relaxed_in": "r²SCAN", "starting_structure": "a measured one from the Crystallography Open Database"}, "values": {"magnetic_order": "antiferromagnetic", "kind_of_order_is_decided_in_this_method": true, "net_moment_μB_per_formula_unit": 0.0, "site_moments_μB": {"V": [2.39, -2.39]}, "list_of_orders": [{"order": "the ground state's order (spins opposed in all of the V–V pairs at 3.10 Å, 2/3 at 3.79 Å, 1/3 at 4.90 Å and 1/3 at 6.56 Å)", "energy_meV_per_magnetic_atom": -206}, {"order": "spins opposed in all of the V–V pairs at 3.10 Å, 2/3 at 3.79 Å, 1/3 at 4.90 Å and 2/3 at 6.56 Å", "energy_meV_per_magnetic_atom": -206}, {"order": "spins opposed in half of the V–V pairs at 3.10 Å, 2/3 at 3.79 Å, half at 4.90 Å and 2/3 at 6.56 Å", "energy_meV_per_magnetic_atom": -142}, {"order": "spins opposed in all of the V–V pairs at 3.10 Å, none at 3.79 Å, all at 4.90 Å and none at 6.56 Å", "energy_meV_per_magnetic_atom": -131}, {"order": "parallel spins", "energy_meV_per_magnetic_atom": 0}]}, "ground_state": {"method": "r²SCAN", "program": "dft", "energy_above_hull_meV_per_atom": 0}, "notes_on_the_results": {"notes": ["By their coarse meshes of k-points, the list's energies can be several meV off.", "Its volume ends 11% larger than in the measured structure from which it began, which is beyond the usual error.", "Spins are opposed in all of the V–V pairs at 3.02 Å and in 2/3 at 3.75 Å.", "This is the lowest state found from eight collinear starts. The list's distances and energies, per V, are from rougher runs with fewer k-points, on the structure relaxed from parallel spins. With the two compared states relaxed and with the full k-points, this state lies 240 meV per V below parallel spins. The list leaves out further states, from −75 up. In the list, the state at 0 is a metal.", "By our own fit to the orders' energies, the couplings compete. So a non-collinear order, which this search leaves out, may be lower on the undistorted crystal, although this order's distortion can make up for that.", "In its magnetic order, a distortion strains the crystal by up to 0.9% and shifts atoms by up to 0.08 Å, which is averaged out in the structure that is given.", "Without a U, the gap in r²SCAN of a compound with moments on an open d shell can be several times too narrow."]}}